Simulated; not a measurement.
{"formula": "C11H11NO4", "space_group": "P-1", "property": "relaxed structure and formation energy", "method": {"name": "r²SCAN+rVV10", "program": "dft", "known_error": "On molecular and organic crystals with hydrogen in our tests, none with a Hubbard U, it put 14 formation energies 0.1 eV per atom below their measured enthalpies, and made volumes 5% too small, on average. Its competing phases and elements may have used any of our builds. Put on one zero, their energies agreed within 0.13 meV per atom in nine of ten, but about one magnetic run in fifty ended in another state."}, "notes": ["The hull is built from a list of measured and predicted phases of these elements, in the same method. Most of those were relaxed by a learned potential and then loosely by DFT, which in a few left the potential's cell as it was.", "The formation energy leaves out zero-point energy, which matters with so much hydrogen, and in our tests those of compounds rich in N–H bonds lay 0.06 to 0.19 eV per atom below their measured enthalpies.", "The cohesive energy is relative to free atoms, and not to free molecules.", "An organic compound can lie far above the hull and still keep, since its bonds change only over high barriers.", "The groups are judged by their atoms' distances, and leave out bonds to metals.", "A label such as C1 counts that element's sites, in the structure's order.", "The formation energy is relative to graphite, H₂ molecules, O₂ molecules and N₂ molecules.", "Our list of phases has no other structure of this formula, so none was compared.", "In a crystal of molecules, the gap in r²SCAN+rVV10 was typically 35 to 45% narrower than by G₀W₀ in our tests."], "values": {"formation_energy_eV_per_atom": -0.384, "energy_above_hull_meV_per_atom": 146, "cohesive_energy_eV_per_atom": 5.08, "band_gap_eV": 2.29, "gap_is_direct": false, "least_direct_gap_eV": 2.3, "density_g_per_cm3": 1.61, "volume_Å3_per_atom": 8.43, "magnetic_order": "none", "covalent_groups_of_non_metals_per_formula_unit": {"C11H9NO3": 1, "H2O": 1}, "dimensions_of_bonding": 0, "is_polar": false, "nearest_neighbours_Å": {"H–O": 0.98, "H–N": 1.05, "C–H": 1.08, "C–O": 1.24, "C–N": 1.33, "C–C": 1.37}, "neighbours": {"C1, C2, C5 and C7": "1 H at 1.08 to 1.09 Å and 2 C at 1.37 to 1.41 Å (C–C–C 119 to 122°)", "C3": "3 H (2 at 1.09 and 1 at 1.10 Å) and 1 C at 1.48 Å", "C4 and C8": "1 N at 1.33 to 1.36 Å and 2 C at 1.40 to 1.48 Å", "C6 and C9": "3 C at 1.40 to 1.49 Å", "C10": "1 O at 1.32 Å and 2 C at 1.40 and 1.42 Å", "C11": "2 O at 1.24 and 1.29 Å (124° apart) and 1 C at 1.49 Å", "H1, H2, H3, H4, H5, H6 and H8": "1 C at 1.08 to 1.10 Å", "H7": "1 N at 1.05 Å, facing 1 O at 1.68 Å (N–H···O 170°)", "H9 and H11": "1 O at 0.98 Å, facing 1 O at 1.76 to 1.77 Å (O–H···O 166 to 176°)", "H10": "1 O at 1.05 Å, facing 1 O at 1.44 Å (O–H···O 156°)", "O1 and O4": "1 C at 1.24 to 1.29 Å", "O2": "1 H at 1.05 Å and 1 C at 1.32 Å", "O3": "2 H at 0.98 Å (105° apart)", "N": "1 H at 1.05 Å and 2 C at 1.33 and 1.36 Å (C–N–C 123°)"}, "lowest_mixture_of_other_formulas": [{"formula": "C", "share_of_atoms": 0.407}, {"formula": "H2O", "space_group": "R-3", "share_of_atoms": 0.333, "formation_energy_eV_per_atom": -1.067, "structure_is_from": "the Materials Project"}, {"formula": "NH3·H2O", "space_group": "Pbca", "share_of_atoms": 0.259, "formation_energy_eV_per_atom": -0.675}], "energy_above_that_mixture_meV_per_atom": 146}, "structure": {"cell": {"a": 6.506, "b": 7.769, "c": 9.5, "alpha": 75.56, "beta": 87.7, "gamma": 78.25}, "sites": [["C", "2i", 0.1804, 0.3605, 0.2301], ["C", "2i", 0.1793, 0.3517, 0.376], ["C", "2i", 0.2116, 0.2031, 0.0249], ["C", "2i", 0.2138, 0.2008, 0.1813], ["C", "2i", 0.2074, 0.1647, 0.631], ["C", "2i", 0.2103, 0.1825, 0.4792], ["C", "2i", 0.2382, 0.9949, 0.723], ["C", "2i", 0.2474, 0.0247, 0.4253], ["C", "2i", 0.2774, 0.8366, 0.6715], ["C", "2i", 0.2854, 0.8495, 0.522], ["C", "2i", 0.3104, 0.6536, 0.7749], ["H", "2i", 0.06, 0.1799, -0.0042], ["H", "2i", 0.1593, 0.4888, 0.1496], ["H", "2i", 0.1569, 0.4756, 0.4129], ["H", "2i", 0.1837, 0.2855, 0.672], ["H", "2i", 0.2334, 0.3345, 0.9593], ["H", "2i", 0.2343, 0.9775, 0.8397], ["H", "2i", 0.2753, 0.9243, 0.239], ["H", "2i", 0.3351, 0.0967, 0.0014], ["H", "2i", 0.3219, 0.7357, 0.0525], ["H", "2i", 0.3496, 0.5987, 0.5629], ["H", "2i", 0.4449, 0.6647, 0.199], ["O", "2i", 0.2929, 0.6389, 0.9079], ["O", "2i", 0.3267, 0.7048, 0.468], ["O", "2i", 0.3327, 0.7618, 0.1472], ["O", "2i", 0.3543, 0.5179, 0.7164], ["N", "2i", 0.2475, 0.0412, 0.279]], "relaxed_in": "r²SCAN+rVV10", "before_relaxation": {"source": "a measured one from the Crystallography Open Database", "space_group": "P-1", "cell": {"a": 6.656, "b": 7.806, "c": 9.669, "alpha": 75.04, "beta": 86.53, "gamma": 79.04}, "sites": [["C", "2i", 0.1826, 0.3522, 0.2297], ["C", "2i", 0.1843, 0.3466, 0.3723], ["C", "2i", 0.207, 0.1909, 0.0308], ["C", "2i", 0.2127, 0.1913, 0.1844], ["C", "2i", 0.2139, 0.1642, 0.626], ["C", "2i", 0.2139, 0.1789, 0.4768], ["C", "2i", 0.2425, 0.9966, 0.7193], ["C", "2i", 0.2469, 0.0204, 0.4272], ["C", "2i", 0.2766, 0.8371, 0.6712], ["C", "2i", 0.2817, 0.8466, 0.5248], ["C", "2i", 0.3071, 0.6556, 0.7764], ["H", "2i", 0.074, 0.169, 0.012], ["H", "2i", 0.163, 0.467, 0.1552], ["H", "2i", 0.164, 0.455, 0.4046], ["H", "2i", 0.196, 0.2729, 0.6615], ["H", "2i", 0.228, 0.305, 0.971], ["H", "2i", 0.24, 0.9782, 0.8204], ["H", "2i", 0.27, 0.934, 0.2487], ["H", "2i", 0.311, 0.095, 0.0082], ["H", "2i", 0.331, 0.734, 0.0672], ["H", "2i", 0.342, 0.596, 0.571], ["H", "2i", 0.437, 0.674, 0.192], ["O", "2i", 0.2912, 0.6436, 0.9067], ["O", "2i", 0.3179, 0.7009, 0.4731], ["O", "2i", 0.3368, 0.7559, 0.1509], ["O", "2i", 0.3484, 0.5188, 0.7205], ["N", "2i", 0.2452, 0.0338, 0.2828]]}}, "measured": ["Measured at 100 K: a = 6.656 Å, b = 7.806 Å, c = 9.669 Å, α = 75.04°, β = 86.53° and γ = 79.04° (Firley et al., Acta Crystallographica C, 2005; COD 2014636). The relaxed volume is 4.5% smaller. In the measured cell, the relaxed fractional coordinates put every atom but H within 0.11 Å of its measured place, and every H within 0.24 Å. A measured place of H is often rough, above all where it was found with X-rays, which hardly see H and put it too near the atom that it is bonded to."], "notes_on_the_results": {"notes": ["DFT reaches this structure both by itself and after a learned potential has taken the relaxation's first steps. No distortion of lower symmetry was looked for, except any that an order of spins or orbitals brings, so the crystal may be unstable against one.", "The strongest bonds, judged by their lengths, form separate C₁₁H₉O₃N and H₂O groups, and the shortest contact between those is H–O at 1.68 Å. Between atoms other than H it is O–O at 2.72 Å.", "No moments survive from a start with parallel spins.", "The band gap is indirect, from a point near k = (0.01, 0.32, 0.18) to a point near k = (0.25, 0.2, 0.08). At their nearest, the two edges' k-points lie 0.28 Å⁻¹ apart. The least direct gap lies at Γ. Here k is in the reciprocal axes of the conventional cell."]}, "run_times": {"relaxation_and_ground_state": ["The learned potential PET-MAD, first guess at the structure, which DFT may not use (54 atoms): 27 s on 4 vCPUs (Intel Xeon).", "r²SCAN+rVV10 single point, 2 runs (54 atoms, 24 k-points, spin-polarised): 13 to 14 s each on 16 vCPUs (AMD EPYC).", "r²SCAN+rVV10 relaxation, 4 runs (54 atoms): from 10 s (24 k-points, 2 steps) to 29 s (24 k-points, 15 steps) on 16 vCPUs (AMD EPYC), summing to 82 s.", "r²SCAN+rVV10 single point with band energies, 2 runs (54 atoms, 24 k-points): 17 s (bands at 75 k-points) and 19 s (bands at 92 k-points) on 16 vCPUs (AMD EPYC).", "Together these used 40 vCPU-minutes."]}}